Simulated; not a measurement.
{"formula": "Mg5Rh2", "space_group": "R-3m", "property": "orbital make-up of the electronic states", "method": {"name": "r²SCAN, with Löwdin's projections of the states", "program": "our DFT code", "known_error": "In our tests on 61 crystals, our DFT code and VASP agreed within 0.05 eV on a centre and 1 point on a share nine times in ten, but another choice of orbitals often changes a share by 10 to 60% of itself, and typically moves a centre by 0.1 eV, or by 0.3 for an early metal's d and 0.7 for a metal's p."}, "notes": ["Our DFT code projects the states on free atoms' orbitals, made orthogonal by Löwdin's method, and our own script averages over energy, so counts and shares are approximate.", "A shell's centre is the mean energy of the middle 80% of its filled states, over all its element's atoms, and its marks are the means around their 10% and 90% points. Its count includes its share of the bonds, so a formally empty shell has one too.", "Energies are from the Fermi level, and states are counted down to −12 eV. A shell may have gaps between its marks, so its centre is a mean and needn't be a level. Weight in a distant band can pull a mark far out, and the centre too.", "Densities of states are of both spins, and are converged to about 5%, except beside narrow peaks and in dips. Those at the Fermi level are averaged over about 0.1 eV, so beside a steep edge they take in its tail."], "caution": "Some of these results are doubtful; see the notes after them.", "structure": {"cell": {"a": 4.542, "c": 20.307}, "sites": [["Mg", "3a", 0, 0, 0], ["Mg", "6c", 0, 0, 0.1401], ["Mg", "6c", 0, 0, 0.4064], ["Rh", "6c", 0, 0, 0.2738]], "relaxed_in": "r²SCAN", "starting_structure": "a calculated one from the Alexandria database"}, "values": {"filled_shells": {"Rh 4d": {"electrons_per_atom": 9.0, "centre_eV": -2.1, "lower_mark_eV": -3.2, "upper_mark_eV": -1.2}}, "states_at_the_fermi_level_per_eV_per_atom": 0.25, "mean_states_per_eV_per_atom_in_ranges_from_the_fermi_level": {"−1.5 to 0 eV": 0.54, "−0.3 to 0 eV": 0.27, "0 to 0.3 eV": 0.24, "0 to 1.5 eV": 0.33}, "shares_at_the_fermi_level_percent": {"Rh 4d": 22, "the rest": 78}, "states_at_the_fermi_level_per_eV_per_atom_of_its_element": {"Rh 4d": 0.2}}, "ground_state": {"method": "r²SCAN", "program": "our DFT code", "energy_above_hull_meV_per_atom": 0, "magnetic_order": "none"}, "notes_on_the_results": {"notes": ["Within 1.5 eV of the Fermi level the density of states, per eV and atom and averaged over about 0.1 eV, is highest (1.47) at −1.45 eV. Within 1.5 eV of the Fermi level it is lowest (0.24) at +0.20 eV.", "The rest of the states lies in shells that aren't named, such as most elements' outer s, or in no orbital, as between the atoms. At the Fermi level it is so large that the named shells are a poor description. Most metals' empty p shells aren't projected on, so their neighbours' counts and shares take in part of that weight."]}, "run_times": {"this_property": ["Our DFT code, r²SCAN single point with density of states (7 atoms, 9×9×9 k-mesh, 17×17×17 k-mesh for the density of states): 11 s on 16 vCPUs (AMD EPYC)."]}}